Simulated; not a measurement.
{"formula": "Ca2CdAsP", "space_group": "Cmc2_1", "property": "refractive index and optical absorption", "method": {"name": "r²SCAN+rVV10 by independent particles, moved to HSE06's gap, without excitons, local fields, phonons or spin–orbit coupling", "program": "dft", "known_error": "In our tests on 54 crystals with direct gaps over 1.2 eV, it missed the refractive index measured below the gap by 3% on average, while Abbe numbers were about a quarter too high, and absorption near the edge was often only half the measured."}, "notes": ["The onsets share the error of HSE06's gap. In our tests on 150 semiconductors to which it gave 1 to 4 eV, HSE06 missed the measured gap by 0.3 eV on average, and was up to about 1 eV too narrow in ionic ones.", "The remaining notes are on the crystal's structure and ground state.", "The gap in r²SCAN+rVV10 is typically 20 to 30% too narrow, by our tests."], "caution": "Some of these results are doubtful; see the notes after them.", "structure": {"cell": {"a": 4.227, "b": 16.02, "c": 7.188}, "sites": [["Ca", "4a", 0, 0.0369, 0], ["Ca", "4a", 0, 0.2047, 0.3569], ["Cd", "4a", 0, 0.4009, 0.1644], ["As", "4a", 0, 0.4342, 0.7902], ["P", "4a", 0, 0.1797, 0.763]], "relaxed_in": "r²SCAN+rVV10", "starting_structure": "a calculated one, made by putting other elements into a structure from the Materials Project or the Crystallography Open Database and relaxing it with the learned potential PET-OMat"}, "values": {"refractive_index_at_long_wavelengths": 2.96, "electronic_permittivity": 8.74, "refractive_index_at_589_nm": 3.57, "refractive_index_at_589_nm_by_polarisation": {"along a": 3.44, "along b": 3.74, "along c": 3.53}, "birefringence_at_long_wavelengths": 0.09, "birefringence_at_589_nm": 0.301, "abbe_number": null, "onset_of_direct_absorption_at_1_per_μm_eV": 2.04, "onset_above_band_gap_eV": 0.19, "onset_of_direct_absorption_at_10_per_μm_eV": 2.43, "direct_absorption_at_589_nm_per_μm": 1.6, "efficiency_of_an_ideal_solar_cell_0.5_μm_thick_by_direct_absorption_percent": 20.1}, "ground_state": {"method": "r²SCAN+rVV10", "program": "dft", "energy_above_hull_meV_per_atom": 0, "magnetic_order": "none"}, "notes_on_the_results": {"notes": ["Every transition is moved up by 0.31 eV, which makes the least direct gap 1.85 eV, as in HSE06. That is also its band gap.", "The transition across r²SCAN+rVV10's least direct gap, at Γ, is weak: its Kane energy 2|p|²/m is 0.74 eV, as a mean over polarisations (2.2 along a, 0.00 along b and 0.00 along c). The first transition at that point whose mean Kane energy is 1 eV or more lies 0.15 eV higher.", "Some polarisation reaches 1 per μm at 2.01 eV, and at 2.16 eV all of them do, a spread of 0.15 eV. By axis, it is first reached at 2.16 eV along a, 2.01 eV along b and 2.05 eV along c.", "Up to 9 eV, the mean ε₂, smoothed by 0.1 eV, has a peak of 16 at 4.1 eV.", "Light of 589 nm lies above the direct gap, so the index there is the real part of a complex one, which we haven't tested and which can change fast with the wavelength. The mean index rises by 0.3621 from 656 to 486 nm, for an Abbe number of 7.1, which doesn't count, since the crystal absorbs at or near those wavelengths.", "Sunlight (AM1.5G) offers 18.2 mA/cm² above the band gap of 1.85 eV, of which a film 500 nm thick on a mirror, with no reflection at its front, absorbs 14.1. With only the radiative loss of a perfect absorber with that gap, a film's efficiency would be 20.1%."]}, "run_times": {"this_property": ["HSE06 single point with band energies (10 atoms, 48 k-points, bands at 2 k-points): 16 s on 16 vCPUs (AMD EPYC).", "r²SCAN+rVV10 single point with independent-particle optics (10 atoms, 80 k-points, 125 bands, k·p interpolation between the k-points): 1.7 min on 4 vCPUs (Intel Xeon).", "r²SCAN+rVV10 single point with independent-particle optics (10 atoms, 80 k-points, 1 k-point for the optics, 38 empty bands): 58 s on 4 vCPUs (Intel Xeon).", "Together these used 15 vCPU-minutes."]}}